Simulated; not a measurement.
{"formula": "Li2O2", "space_group": "P-62m", "property": "dielectric response", "method": {"name": "r²SCAN perturbation theory, at 0 K", "program": "dft", "known_error": "In our tests against measurements, in r²SCAN, electronic permittivities of main-group and closed-shell compounds were typically 4% too high (65 crystals), and static ones under 20 were 4% off (85, mostly measured at room temperature)."}, "notes": ["The indices and the reflectance, at normal incidence, hold well below the gap and above the vibrations, and the polarisability is by Clausius and Mossotti's relation. A single permittivity is a mean over directions, and the single index and the reflectance follow from the mean electronic permittivity. The principal indices are listed lowest first, and the birefringence is their spread.", "Tensors have x along a and y in the plane of a and b, and a Born tensor is that of the atom at its site's listed position, with a row for each direction of the field. An element's sites are numbered in the structure's order.", "The listed frequencies are harmonic, at Γ and transverse, with each degenerate set given once. Stability away from Γ wasn't calculated.", "The static permittivity is for a cell that keeps its shape, so it leaves out any part from a piezoelectric strain.", "The remaining notes are on the crystal's structure and ground state.", "The gap in r²SCAN is typically 20 to 30% too narrow, by our tests."], "caution": "The crystal's structure or ground state is in some doubt; see the notes after the results.", "structure": {"cell": {"a": 5.306, "c": 3.953}, "sites": [["Li", "3f", 0.311, 0, 0], ["Li", "3g", 0.6449, 0, 0.5], ["O", "2e", 0, 0, 0.3097], ["O", "4h", "1/3", "2/3", 0.1917]], "relaxed_in": "r²SCAN", "starting_structure": "a guess, made by putting other elements into another crystal's structure, and relaxing or resizing it with learned potentials"}, "values": {"static_permittivity": 8.36, "electronic_permittivity": 2.74, "ionic_permittivity": 5.62, "refractive_index": 1.66, "principal_refractive_indices": [1.547, 1.547, 1.853], "birefringence": 0.306, "reflectance_below_the_gap": 0.061, "electronic_polarisability_Å3_per_formula_unit": 2.82, "static_permittivity_tensor": [[6.78, 0, 0], [0, 6.78, 0], [0, 0, 11.5]], "electronic_permittivity_tensor": [[2.39, 0, 0], [0, 2.39, 0], [0, 0, 3.43]], "born_charges_e": [{"site": "Li1", "mean": 1.0, "tensor": [[1.05, 0, 0], [0, 1.07, 0], [0, 0, 0.87]]}, {"site": "Li2", "mean": 1.08, "tensor": [[1.07, 0, 0], [0, 1.03, 0], [0, 0, 1.14]]}, {"site": "O1", "mean": -1.04, "tensor": [[-1.06, 0, 0], [0, -1.06, 0], [0, 0, -1.01]]}, {"site": "O2", "mean": -1.04, "tensor": [[-1.05, -0.02, 0], [0.02, -1.05, 0], [0, 0, -1.0]]}], "infrared_active_frequencies_cm-1": [120, 284, 337, 346, 358, 424, 435, 493, 527], "permittivity_that_each_adds": [0.03, 2.67, 0.61, 0.15, 0.56, 0.39, 1.01, 0.21, 0.0], "other_optical_frequencies_cm-1": [107, 209, 321, 337, 352, 355, 374, 384, 571, 572, 863, 864, 895], "highest_polar_longitudinal_frequency_cm-1": 686}, "measured": ["Measured on Li2O2 (P63/mmc): highest zone-centre phonon 790 cm⁻¹ (powder, Raman).", "Measured on Li2O2 (P63/mmc): highest zone-centre phonon 788 cm⁻¹ (powder, Raman)."], "ground_state": {"method": "r²SCAN", "program": "dft", "energy_above_hull_meV_per_atom": 14, "magnetic_order": "none"}, "notes_on_the_results": {"notes": ["Of the 5.62 that the ions add to the mean permittivity, 2.67 comes from the vibration at 284 cm⁻¹ (kinetic energy 70% Li and 30% O), 1.01 from that at 435 cm⁻¹ (80% Li and 20% O) and 0.61 from that at 337 cm⁻¹ (68% Li and 32% O). The polar vibrations' mean frequency, weighted by what each adds and taken over inverse squares, is 327 cm⁻¹.", "The lowest optical vibration's kinetic energy is 100% O, and the highest one's 99% O.", "The remaining notes are on the crystal's structure and ground state.", "The crystal lies 14 meV per atom above another structure of this formula, one from the Materials Project in space group P6_3/mmc."]}, "run_times": {"this_property": ["r²SCAN DFPT Γ-point phonons, permittivity and Born charges with their ground state (12 atoms, 150 k-points, further k-points of its own for the field's response): 25 s on 16 vCPUs (AMD EPYC)."]}}